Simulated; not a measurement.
{"formula": "SrCaS2", "space_group": "P4/nmm", "property": "relaxed structure and formation energy", "method": {"name": "r²SCAN+rVV10", "program": "dft"}, "notes": ["A learned potential took the relaxation's first steps, and DFT finished it. No distortion of lower symmetry was looked for, except any that an order of spins or orbitals brings, so the crystal may be unstable against one.", "The hull is built from a list of measured and predicted phases of these elements, in the same method. Most of those were relaxed by a learned potential and then loosely by DFT, which in a few left the potential's cell as it was.", "A label such as S1 counts that element's sites, in the structure's order.", "The formation energy is relative to fcc Sr (ferromagnetic in r²SCAN+rVV10, unlike the real metal; the moments lower that metal by about 8 meV per Sr atom), fcc Ca and orthorhombic S₈.", "The gap in r²SCAN+rVV10 is typically 20 to 30% too narrow, by our tests."], "caution": "Some of these results are doubtful; see the notes after them.", "structure": {"origin_choice": 2, "cell": {"a": 4.149, "c": 11.676}, "sites": [["Sr", "2c", 0.25, 0.25, 0.1288], ["Ca", "2c", 0.25, 0.25, 0.6211], ["S", "2c", 0.25, 0.25, 0.3813], ["S", "2c", 0.25, 0.25, 0.8683]], "relaxed_in": "r²SCAN+rVV10", "before_relaxation": {"source": "a calculated one from the Open Quantum Materials Database", "space_group": "P4/nmm", "origin_choice": 2, "cell": {"a": 4.171, "c": 11.719}, "sites": [["Sr", "2c", 0.25, 0.25, 0.1292], ["Ca", "2c", 0.25, 0.25, 0.6209], ["S", "2c", 0.25, 0.25, 0.3813], ["S", "2c", 0.25, 0.25, 0.8678]]}}, "values": {"formation_energy_eV_per_atom": -2.464, "energy_above_hull_meV_per_atom": 23, "cohesive_energy_eV_per_atom": 5.04, "band_gap_eV": 2.78, "gap_is_direct": true, "least_direct_gap_eV": 2.78, "density_g_per_cm3": 3.17, "volume_Å3_per_atom": 25.12, "magnetic_order": "none", "dimensions_of_bonding": 3, "is_polar": false, "nearest_neighbours_Å": {"Ca–S": 2.8, "Sr–S": 2.93}, "neighbours": {"Sr": "6 S (4 at 2.93, 1 at 2.95 and 1 at 3.04 Å) [SrS₆ octahedron]", "Ca": "6 S (1 at 2.80, 1 at 2.89 and 4 at 2.93 Å) [CaS₆ octahedron]", "S1": "5 Ca (1 at 2.80 and 4 at 2.93 Å) and 1 Sr at 2.95 Å", "S2": "1 Ca at 2.89 Å and 5 Sr (4 at 2.93 and 1 at 3.04 Å)"}, "lowest_mixture_of_other_formulas": [{"formula": "CaS", "space_group": "Fm-3m", "share_of_atoms": 0.5, "formation_energy_eV_per_atom": -2.485, "structure_is_from": "the Materials Project"}, {"formula": "SrS", "space_group": "Fm-3m", "share_of_atoms": 0.5, "formation_energy_eV_per_atom": -2.489, "structure_is_from": "the Materials Project"}], "energy_above_that_mixture_meV_per_atom": 23}, "notes_on_the_results": {"notes": ["Through its 6 S, Sr shares edges with 8 Sr and 4 Ca, and corners with 4 Sr (Sr–S–Sr 179°) and 2 Ca. Through its 6 S, Ca shares edges with 4 Sr and 8 Ca, and corners with 2 Sr and 4 Ca (Ca–S–Ca 179°).", "Another structure of this formula, one from Alexandria in space group R-3m, lies 10 meV per atom below the crystal. That structure has a formation energy of −2.475 eV per atom and 25.0 Å³ per atom, and is listed with 4 atoms in its primitive cell. On its own mesh of k-points, that structure's gap is 2.8 eV in r²SCAN+rVV10.", "No moments survive from a start with parallel spins.", "The band gap is direct, at Γ."], "on_the_method": {"known_error": "On compounds with a large volume per atom in our tests, it missed measured formation enthalpies by 0.06 eV per atom and volumes by 1.7% on average. Its competing phases and elements may have used any of our builds. Put on one zero, their energies agreed within 0.13 meV per atom in nine of ten, but about one magnetic run in fifty ended in another state."}}, "run_times": {"relaxation_and_ground_state": ["The learned potential PET-MAD, first guess at the structure, which DFT may not use (8 atoms): 12 s on 4 vCPUs (AMD EPYC).", "r²SCAN+rVV10 single point, 2 runs (8 atoms): 8 s (50 k-points, spin-polarised) and 8 s (196 k-points) on 4 vCPUs (AMD EPYC).", "r²SCAN+rVV10 relaxation (8 atoms, 50 k-points, 5 steps): 9 s on 4 vCPUs (AMD EPYC).", "r²SCAN+rVV10 single point with band energies, 3 runs (8 atoms, 50 k-points): from 7 s (bands at 10 k-points) to 12 s (bands at 40 k-points) on 4 vCPUs (AMD EPYC), summing to 26 s.", "Together these used 4.2 vCPU-minutes."]}}